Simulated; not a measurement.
{"formula": "Sr6ScAl(BO3)6", "space_group": "R-3", "property": "point defect", "of": {"defect": "Si on B's site"}, "method": {"name": "r²SCAN supercell at one k-point, searched from several starting structures in PBEsol, corrected for its size, and set against HSE06's band edges", "program": "VASP 6.6.1, with our DFT code for the band edges and the permittivity, and pydefect 0.10.1 for the correction"}, "notes": ["Charges from +1 to −1 were calculated, in a supercell of 128 atoms whose images lie 12.0 Å apart. There, at one mean-value k-point, away from Γ, VASP relaxed eleven defect structures with PBEsol, and then, with r²SCAN, the best at each charge that the defect held. A relaxation stops, often at its first step in the second functional, once it is predicted to gain under 4 meV more in the first or 8 meV in the second, and that gain is counted. One that runs out of steps may have up to 50 meV left. The size correction (after Kumagai and Oba) uses a static permittivity of 9.9 to 10.5 by axis.", "The remaining notes are on the crystal's structure and ground state.", "The gap in r²SCAN is typically 20 to 30% too narrow, by our tests."], "caution": "Some of these results are doubtful; see the notes after them.", "values": {"host_band_gap_eV": 6.89, "stable_charges": [1], "further_charges_may_be_stable": true, "transition_levels": [], "formation_energy_with_fermi_level_at_valence_band_top_eV": {"+1": -2.7}, "formation_energy_with_fermi_level_in_mid_gap_eV": 0.75, "growth_for_these_energies": {"favours_the_defect": "most", "chemical_potentials_from_elements_at_0_K_eV": {"Si": -0.58, "B": -0.25}, "in_equilibrium_with": ["solid SrB₆ from the Materials Project", "solid Sc₂O₃ from the Materials Project", "solid Sr₂SiO₄ from the Materials Project", "solid SrSiO₃ from the Materials Project", "solid Sr₂Al₂SiO₇ from the Materials Project"]}}, "structure": {"cell": {"a": 12.04, "c": 9.002}, "sites": [["Sr", "18f", 0.0401, 0.4727, 0.305], ["Sc", "3a", 0, 0, 0], ["Al", "3b", 0, 0, 0.5], ["B", "18f", 0.056, 0.1864, 0.2388], ["O", "18f", 0.0108, 0.2643, 0.1914], ["O", "18f", 0.0279, 0.8754, 0.1428], ["O", "18f", 0.0439, 0.1501, 0.3862]], "relaxed_in": "r²SCAN", "starting_structure": "a calculated one from the Materials Cloud three-dimensional crystals database, as copied in the data set Massive Atomic Diversity"}, "ground_state": {"method": "r²SCAN", "program": "our DFT code", "energy_above_hull_meV_per_atom": 0, "magnetic_order": "none"}, "notes_on_the_results": {"notes": ["Aligned by the mean electrostatic potential, HSE06's valence-band top lies 0.85 eV below r²SCAN's, and its conduction-band bottom 0.62 eV above r²SCAN's, whose gap is 5.41 eV with the supercell's settings. Unless it is said below, a deep level stays put while those edges move, so its depth changes by that edge's shift.", "At a charge of +1, it has 4 O at 1.59 to 1.73 Å, where B had 3 O at 1.38 Å, and lies 0.5 Å off the site. At a charge of −1, it has 3 O at 1.63 to 1.71 Å, where B had 3 O at 1.38 Å, and lies 0.5 Å off the site.", "The following capture's numbers are only for information, and aren't settled, since the energy of one of its two charges isn't. At a charge of −1 the defect can capture a hole from the valence-band top, which frees 4.52 eV. The atoms then move, by 2.9 amu^½ Å in mass-weighted distance, and give 1.55 eV to phonons, so the emission peaks at 2.97 eV. Of that relaxation, 0.38 eV is the correction for the cell's size, mostly for the ions' polarisation beyond it. The motion and its forces are only those within the cell. By the forces that set off that motion, the phonons' mean energy is 76 meV, and so the Huang–Rhys factor is 20. That makes the band 0.81 eV wide at half its height in the cold, and 0.85 eV at 300 K. The two states' parabolas cross 1.4 eV up, which is the classical barrier to capture without light. Any error in HSE06's gap passes into these energies. This capture is at the level (0/−1), 4.52 eV above the valence-band top and 2.37 eV below the conduction-band bottom. That isn't among the levels above, since the state at a charge of 0 misses being stable by 0.43 eV where it comes nearest. In that state, with one unpaired electron and 52% of the atoms' spin on one Si and one O, it has 3 O at 1.60 to 1.63 Å, where B had 3 O at 1.38 Å, and lies 0.3 Å off the site.", "At a charge of −1, but for the move of the conduction-band bottom to HSE06's, electrons are bound hardly more deeply than in the perfect crystal, if at all, and may lie on the host. So that charge isn't counted. Whether a charge more negative than +1 is stable isn't known, since that turns on an energy that this method can't give.", "These numbers aren't settled, and are only for information. With the Fermi level at the valence-band top, the formation energy came out at 2.68 eV at a charge of 0 and 7.19 eV at −1. Counted from the valence-band top, the runs put the level (+1/−1) at 4.95 eV.", "O₂ is taken as no richer than at 1000 K and 1 bar, and all else is at 0 K. With the Fermi level less than 2.70 eV above the valence-band top its energy is below zero, so it would form until it had pushed the Fermi level back.", "Only the nearest neighbours are listed, so longer bonds may be left out. HSE06 often makes so wide a gap too narrow, by a few tenths of an eV or, in the widest, by over 2 eV, so levels may lie further from one edge or both than is given, and one just inside the true gap may be missed. The edges' error also passes into the formation energies of charged states, and of those with a shallow or localised carrier."], "on_the_method": {"known_error": "Twenty donors' levels were 0.15 eV from measured ones on average, but the seven deeper than 0.1 eV were 0.4 off and the worst 1.4; formation energies were 0.5 eV off for Schottky and Frenkel pairs, nearly all in halides, and a like calculation of neutral oxygen vacancies was 0.8 eV off."}}, "run_times": {"this_property": ["Our DFT code, r²SCAN single point (32 atoms, 3×3×3 k-mesh): 7 s on 4 vCPUs (Intel Xeon 6975P-C).", "Our DFT code, HSE06 single point with band energies (32 atoms, 3×3×3 k-mesh, bands at 4 k-points): 2.0 min on 16 vCPUs (AMD EPYC).", "Our DFT code, r²SCAN single point with band energies (32 atoms, 4×4×4 k-mesh, bands at 4 k-points): 4 s on 16 vCPUs (AMD EPYC).", "Our DFT code, r²SCAN DFPT Γ-point phonons, permittivity and Born charges with their ground state (32 atoms, 3×3×3 k-mesh, further k-points of its own for the field's response): 55 s on 16 vCPUs (AMD EPYC).", "pydefect, finite-size charge corrections, 11 runs: 2 to 3 s each on 4 vCPUs, summing to 29 s.", "Its runs, timed or not, include those on the perfect crystal, and any on an element, but not those behind its hull of competing phases."]}}